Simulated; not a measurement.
{"formula": "Ca3Zn2Al4", "space_group": "C2/m", "property": "orbital make-up of the electronic states", "method": {"name": "r²SCAN, with Löwdin's projections of the states", "program": "our DFT code", "known_error": "In our tests on 61 crystals, our DFT code and VASP agreed within 0.05 eV on a centre and 1 point on a share nine times in ten, but another choice of orbitals often changes a share by 10 to 60% of itself, and typically moves a centre by 0.1 eV, or by 0.3 for an early metal's d and 0.7 for a metal's p."}, "notes": ["Our DFT code projects the states on free atoms' orbitals, made orthogonal by Löwdin's method, and our own script averages over energy, so counts and shares are approximate.", "A shell's centre is the mean energy of the middle 80% of its filled states, over all its element's atoms, and its marks are the means around their 10% and 90% points. Its count includes its share of the bonds, so a formally empty shell has one too.", "In our tests against measurement (in arXiv:1505.05245 and arXiv:2007.11150), r²SCAN put the d states of Zn and Cd 1.6 to 3.2 eV too high.", "Energies are from the Fermi level, and states are counted down to −17 eV. A shell may have gaps between its marks, so its centre is a mean and needn't be a level. Weight in a distant band can pull a mark far out, and the centre too.", "Densities of states are of both spins, and are converged to about 5%, except beside narrow peaks and in dips. Those at the Fermi level are averaged over about 0.1 eV, so beside a steep edge they take in its tail.", "The rest of the states lies in shells that aren't named, such as most elements' outer s, or in no orbital, as between the atoms. Most metals' empty p shells aren't projected on, so their neighbours' counts and shares take in part of that weight.", "The empty d shell of Ca is projected on for the shares, and not for the counts.", "The d shell of Ca is wide enough to take in part of the neighbours' states, so its weight at the Fermi level can be too high."], "structure": {"cell": {"a": 10.735, "b": 4.563, "c": 8.768, "beta": 112.55}, "sites": [["Ca", "2a", 0, 0, 0], ["Ca", "4i", 0.3217, 0, 0.3497], ["Zn", "4i", 0.407, 0, 0.7361], ["Al", "4i", 0.0211, 0, 0.3581], ["Al", "4i", 0.2583, 0, 0.9196]], "relaxed_in": "r²SCAN", "starting_structure": "a calculated one from the Alexandria database"}, "values": {"filled_shells": {"Zn 3d": {"electrons_per_atom": 10.0, "centre_eV": -7.45, "lower_mark_eV": -7.6, "upper_mark_eV": -7.3}, "Al 3p": {"electrons_per_atom": 3.0, "centre_eV": -2.18, "lower_mark_eV": -5.5, "upper_mark_eV": -0.6}}, "states_at_the_fermi_level_per_eV_per_atom": 0.33, "mean_states_per_eV_per_atom_in_ranges_from_the_fermi_level": {"−1.5 to 0 eV": 0.49, "−0.3 to 0 eV": 0.31, "0 to 0.3 eV": 0.34, "0 to 1.5 eV": 0.4}, "shares_at_the_fermi_level_percent": {"Al 3p": 40, "Ca 3d": 36, "the rest": 24}, "states_at_the_fermi_level_per_eV_per_atom_of_its_element": {"Ca 3d": 0.35, "Zn 3d": 0.007, "Al 3p": 0.3}}, "ground_state": {"method": "r²SCAN", "program": "our DFT code", "energy_above_hull_meV_per_atom": 28, "magnetic_order": "none"}, "notes_on_the_results": {"notes": ["Within 1.5 eV of the Fermi level the density of states, per eV and atom and averaged over about 0.1 eV, is highest (0.73) at −1.20 eV. It stays above half of that from −2.12 to −0.48 eV, which reaches beyond those 1.5 eV. Within 1.5 eV of the Fermi level it is lowest (0.31) at −0.10 eV."]}, "run_times": {"this_property": ["Our DFT code, r²SCAN single point with density of states, 2 runs (9 atoms, 9×9×9 k-mesh, 17×17×17 k-mesh for the density of states): 59 to 67 s each on 16 vCPUs (AMD EPYC).", "Of these, the runs added for the analysis of the shells (methods run: r²SCAN) used 18 vCPU-minutes.", "Of these, the runs added for the analysis of the Fermi level (methods run: r²SCAN) used 16 vCPU-minutes.", "A calculation may also rest on runs that weren't added for it."]}}